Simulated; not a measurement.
{"formula": "Sr2Rh3CuZn4", "space_group": "P-4m2", "property": "optical response and colour of a metal", "method": {"name": "r²SCAN", "program": "dft", "known_error": "In our tests on 21 metals, its reflectance near 633 nm missed the measured one by 4 percentage points in the median, but by 19 to 28 in copper, TiN and AuAl₂, and in an earlier test by 38 in VN."}, "notes": ["The spectrum is that of independent particles, without local fields or spin–orbit coupling. The free electrons' damping isn't calculated, but taken as 0.1 eV. The transitions between bands are smeared by 0.1 eV, and their lifetimes, which would smooth peaks and dips, are left out.", "A reflectance is a flat surface's at normal incidence, and the colour is that of its mirror reflection in daylight. They and ε are means over polarisations. The film is free-standing and has that mean ε, and the sunlight is AM1.5G. The sphere is far smaller than the wavelength, and a value for a range is a mean over photon energy.", "The lowest plasmon is taken as the first energy at which ε₁ rises through zero with an ε₂ under 2, or under 5 if that zero is sharp. The strongest peak of energy loss can lie far higher. Over 8 eV ε₁ often grazes zero, so the plasmon can be many eV wide, and another zero could have counted. Its energy hasn't been tested against measurement."], "structure": {"cell": {"a": 4.23, "c": 10.408}, "sites": [["Sr", "2g", 0, 0.5, 0.2513], ["Rh", "1a", 0, 0, 0], ["Rh", "2g", 0, 0.5, 0.6314], ["Cu", "1b", 0.5, 0.5, 0], ["Zn", "1c", 0.5, 0.5, 0.5], ["Zn", "1d", 0, 0, 0.5], ["Zn", "2g", 0, 0.5, 0.8728]], "relaxed_in": "r²SCAN", "starting_structure": "a calculated one from the Alexandria database"}, "values": {"unscreened_plasma_energy_of_free_electrons_eV": 3.83, "least_unscreened_plasma_energy_over_polarisations_eV": 3.45, "polarisation_of_plasmon_and_onset": "across c", "lowest_plasmon_eV": 11.32, "interband_onset_eV": null, "reflectance_percent": {"450 nm": 52, "550 nm": 57, "633 nm": 59, "650 nm": 59}, "permittivity_at_633_nm": {"ε1": -5.6, "ε2": 17}, "interband_ε2": {"0.5 eV": 68, "0.75 eV": 52, "1 eV": 29, "1.25 eV": 28, "1.5 eV": 23, "2 eV": 17, "3 eV": 10, "5 eV": 3.4}, "plasmonic_quality_−ε1/ε2_at_633_nm": 0.32, "colour_CIELAB": {"L*": 80, "a*": 0, "b*": 5, "C*": 5}, "sunlight_absorbed_by_an_opaque_piece_percent": 38, "daylight_through_a_10_nm_film_percent": 29, "width_of_hyperbolic_range_eV": 0.0, "absorption_of_a_small_sphere_in_water_um2_per_um3": {"400 to 700 nm": 21, "700 to 1350 nm": 5.6}, "mean_interband_ε2_from_800_to_2500_nm": 38}, "ground_state": {"method": "r²SCAN", "program": "dft", "energy_above_hull_meV_per_atom": 64, "magnetic_order": "none"}, "notes_on_the_results": {"notes": ["The free electrons' plasma energy is 3.83 eV (4.0 across c and 3.5 along c). The plasmon is given for light polarised across c, where the crystal conducts best. That polarisation's ε₁ first rises through zero at 6.23 eV, but with an ε₂ of 2.3 that is too damped to count as a plasmon. With such a loss a zero counts only if its width is under a fifth of its energy, and this one's width is 4.12 eV. The lowest zero that is sharp, or has little loss, is the plasmon at 11.32 eV. By axis, the lowest plasmons are: none under 8 eV (a zero at 6.23 eV is too damped) across c and 6.24 eV along c.", "For light polarised across c, the ε₂ of the transitions between bands is already over 1 at 0.3 eV, the lowest energy that is looked at, so no onset is given. A clear window, in which it stays under 1 just above the plasmon, is looked for only where the plasmon lies under 5 eV.", "The absorption of a small sphere of it in water has no strong, clear peak between 0.5 and 5 eV, but rises to 123 μm² per μm³ by 5 eV. The sphere's plasmon needs ε₁ near −3.5 and a small ε₂."]}, "run_times": {"this_property": ["r²SCAN single point with independent-particle optics (10 atoms, 300 k-points, 75-point k-mesh for the optics, 150 bands, k·p interpolation between the k-points): 84 s on 4 vCPUs (AMD EPYC)."]}}